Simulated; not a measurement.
{"formula": "Ge", "space_group": "Fd-3m", "property": "point defect", "of": {"defect": "Ru on Ge's site"}, "method": {"name": "r²SCAN supercell at one k-point, searched from several starting structures in PBEsol, corrected for its size, and set against HSE06's band edges, with the energies of the states that are stable or nearly so from a larger supercell of 128 atoms", "program": "VASP 6.6.1, with our DFT code for the band edges and the permittivity, and pydefect 0.10.1 for the correction", "known_error": "Twenty-nine levels of Ti to Cu, nearly all in tetrahedral semiconductors, were 0.2 eV from measured ones on average, but both in gaps of over 3.5 eV were 0.8 too high; formation energies were 0.5 eV off for Schottky and Frenkel pairs, nearly all in halides, and a like calculation of neutral oxygen vacancies was 0.8 eV off; those tests had no larger supercell and no 4d or 5d guest. This method failed a later check on impurities in Ge, which was that check's only host with a gap under 1 eV. It missed 7 of 21 measured levels, and we allowed at most a fifth. With each missed one put at a band edge, it was off by 24% of the gap on average, and a guess of mid-gap by 23%. That leaves out 9 more, which it hadn't settled or hadn't been run for."}, "caution": "Some of these results are doubtful; see the notes after them.", "values": {"host_band_gap_eV": 0.77, "stable_charges": [0, -1], "further_charges_may_be_stable": true, "transition_levels": [{"charges": "0/-1", "above_valence_band_eV": 0.54, "below_conduction_band_eV": 0.23}], "formation_energy_with_fermi_level_at_valence_band_top_eV": {"0": 1.93, "-1": 2.46, "-2": 3.26, "-3": 4.96}, "formation_energy_with_fermi_level_in_mid_gap_eV": 1.93, "growth_for_these_energies": {"favours_the_defect": "most", "chemical_potentials_from_elements_at_0_K_eV": {"Ru": -0.81, "Ge": 0.0}, "in_equilibrium_with": ["elemental Ge", "solid Ru₂Ge₃ from the Materials Project"]}, "unpaired_electrons": {"0": 0, "-1": 1}, "capture_of_a_carrier": {"charge_before": -1, "captures": "hole", "zero_phonon_line_eV": 0.53, "relaxation_energy_eV": 0.17, "mean_phonon_energy_meV": 21, "huang_rhys_factor": 8.1, "classical_barrier_to_nonradiative_capture_eV": 0.19, "emission_peak_if_radiative_eV": 0.36, "emission_width_at_300_K_eV": 0.23}}, "structure": {"origin_choice": 2, "cell": {"a": 5.673}, "sites": [["Ge", "8a", 0.125, 0.125, 0.125]], "relaxed_in": "r²SCAN", "starting_structure": "a measured one from the Crystallography Open Database"}, "ground_state": {"method": "r²SCAN", "program": "our DFT code", "energy_above_hull_meV_per_atom": 0, "magnetic_order": "none"}, "notes_on_the_results": {"notes": ["Charges from 0 to −4 were calculated, in a supercell of 54 atoms whose images lie 12.0 Å apart. There, at one mean-value k-point, away from Γ, VASP relaxed 18 defect structures with PBEsol, and then, with r²SCAN, the best at each charge that the defect held. A relaxation stops, often at its first step in the second functional, once it is predicted to gain under 4 meV more in the first or 8 meV in the second, and that gain is counted. One that runs out of steps may have up to 50 meV left. The size correction (after Kumagai and Oba) uses a static permittivity of 17.5. Across a direct gap of only 0.37 eV that permittivity may be too large, and so the correction too small.", "Aligned by the mean electrostatic potential, HSE06's valence-band top lies 0.12 eV below r²SCAN's, and its conduction-band bottom 0.24 eV above r²SCAN's, whose gap is 0.41 eV with the supercell's settings. Unless it is said below, a deep level stays put while those edges move, so its depth changes by that edge's shift.", "With r²SCAN, VASP also relaxed the states that are stable or nearly so in a larger supercell, of 128 atoms whose images lie 16.0 Å apart, and corrected them likewise. That changed their energies by −0.02 eV at 0, +0.08 eV at −1 and +0.19 eV at −2. The results include those changes, while the structures, the relaxation that follows a capture and any other state's energy are the first cell's. Counting from the valence-band top, the first cell alone gave (0/−1) at 0.43 eV; (−1/−2) at 0.68 eV. A still larger cell might move (0/−1) by up to as much again, either way.", "At a charge of −1, with one unpaired electron and 56% of the atoms' spin on one Ru, it has 4 Ge at 2.36 Å, where Ge had 4 Ge at 2.46 Å. At a charge of 0, it has 4 Ge at 2.38 Å, where Ge had 4 Ge at 2.46 Å.", "These energies put the crystal 1 meV per atom above its competing phases of other formulas, which is within the functional's error, so it is taken as level with them, which narrows the chemical potentials' range or fixes them.", "At a charge of −1 the defect can capture a hole from the valence-band top, which frees 0.53 eV. The atoms then move, by 3.0 amu^½ Å in mass-weighted distance, and give 0.17 eV to phonons, so the emission peaks at 0.36 eV. By the forces that set off that motion, the phonons' mean energy is 21 meV, and so the Huang–Rhys factor is 8.1. That makes the band 0.14 eV wide at half its height in the cold, and 0.23 eV at 300 K. The two states' parabolas cross 0.19 eV up, which is the classical barrier to capture without light. Any error in HSE06's gap passes into these energies. Stiff modes rule the phonons' mean energy, so the Huang–Rhys factor is a lower bound. This isn't the light of a transition within Ru's own d or f shells, which wasn't calculated. In our tests in GaN, this method's emission peaks were 0.15 to 0.9 eV too low.", "Where Ru has a partly filled d or f shell, its levels are less sure, since r²SCAN misplaces such a shell. No run was made at a positive charge, since the search stops where PBEsol shows no level of the defect's own for more holes, so such a state isn't ruled out.", "With the Fermi level at the valence-band top, the formation energy is 6.12 eV at a charge of −4. By these runs that charge is never stable, and in a larger cell the defect may not keep it.", "At a charge of −2 and −3, where it isn't stable, the last carriers may be the band's own, which only so small a cell holds near the defect. The level (0/−1) lies inside r²SCAN's own conduction band, and would leave the gap if it moved with that edge to HSE06's. Each charge's spin was chosen at a k-point that splits degenerate levels, and in PBEsol unless another came close there, so a higher one may be the true one. Only the nearest neighbours are listed, so longer bonds may be left out.", "The functionals r²SCAN, HSE06 and DD-RSH-CAM agree that this defect can turn negative (an acceptor level), and that it is stable at a charge of 0 and −1. A level counts here however deep it is, and needn't dope the crystal. Further charges may be stable in each. The one level that can be compared is (0/−1): r²SCAN, HSE06 and DD-RSH-CAM put it 70%, 84% and 86% of the way up their gaps, and differ by 16% of the gap. These results aren't independent: each hybrid starts from r²SCAN's structures and spins and tries no other charge, and r²SCAN takes HSE06's band edges.", "Across a series of dopants on Ge's site in this crystal, r²SCAN, HSE06 and DD-RSH-CAM mostly agree on the trend of the levels that all three give as values. Among 17 dopants, 51 pairs of those levels have the same charges and lie at least 5% of the gap apart in some functional, and all three put 48 of these pairs in the same order. That leaves out any level that one of them doesn't settle, on which they may agree less. On whether a dopant can turn positive, negative, both or neither anywhere in the gap, they agree for 21 of the 24 whose stable charges all three give.", "The remaining notes are on the crystal's structure and ground state.", "In r²SCAN, a gap as narrow as this crystal's is often half the real one, or less."]}, "run_times": {"this_property": ["Our DFT code, r²SCAN single point (2 atoms, 6×6×6 k-mesh): 4 s on 4 vCPUs (Intel Xeon).", "Our DFT code, HSE06 single point with band energies (2 atoms, 7×7×7 k-mesh, bands at 3 k-points): 10 s on 16 vCPUs (AMD EPYC).", "Our DFT code, r²SCAN single point with band energies (2 atoms, 7×7×7 k-mesh, bands at 4 k-points): 5 s on 4 vCPUs (Intel Xeon).", "Our DFT code, r²SCAN DFPT Γ-point phonons, permittivity and Born charges with their ground state (2 atoms, 9×9×9 k-mesh, further k-points of its own for the field's response): 20 s on 4 vCPUs (Intel Xeon).", "pydefect, finite-size charge corrections, 22 runs: 1 to 4 s each on 4 vCPUs (AMD EPYC), summing to 53 s.", "Its runs, timed or not, include those on the perfect crystal, and any on an element, but not those behind its hull of competing phases."]}}